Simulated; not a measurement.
{"formula": "FeInGaO4", "space_group": "Imma", "property": "a calculation that gave no result", "of": {"calculation": "magnetocrystalline anisotropy", "settings": {"functional": "r2SCAN", "self-consistent": false}}, "method": {"name": "magnetocrystalline anisotropy, for the crystal as relaxed in r²SCAN+U (U = 2.5 eV on Fe)", "program": "dft"}, "notes": ["The remaining notes are on the crystal's structure and ground state.", "In our tests on oxides, the gap in r²SCAN with a U missed measured ones by 0.5 eV on average, and was about as often too wide as too narrow.", "r²SCAN+U can choose the wrong magnetic order, or give one to a crystal that really has none."], "caution": "The crystal's structure or ground state is in some doubt; see the notes after the results.", "structure": {"cell": {"a": 5.993, "b": 6.245, "c": 8.646}, "sites": [["Fe", "4c", 0.25, 0.25, 0.25], ["In", "4a", 0, 0, 0], ["Ga", "4e", 0, 0.25, 0.6308], ["O", "8h", 0, 0.0017, 0.2508], ["O", "8i", 0.2499, 0.25, 0.4988]], "relaxed_in": "r²SCAN+U (U = 2.5 eV on Fe)", "starting_structure": "a calculated one from the Alexandria database"}, "ground_state": {"method": "r²SCAN+U", "program": "dft", "energy_above_hull_meV_per_atom": 25, "magnetic_order": "antiferromagnetic"}, "notes_on_the_results": {"notes": ["The anisotropy is not settled, since the spins' response to spin–orbit coupling comes out unstable. An unstable response may be the method's fault, or the calculated collinear order may be no minimum.", "The remaining notes are on the crystal's structure and ground state.", "The lowest calculated mixture of competing phases rests on the fitted energy of Fe, with which that metal's compounds are usually off by 0.1 eV for each of its atoms, and seldom by over 0.3. Alloys and other metal-rich compounds of Fe are left out in r²SCAN+U, and one of them might lower the mixture."]}, "run_times": {"this_calculation": ["r²SCAN single point with force-theorem magnetic anisotropy, stopped by an error, 3 runs (28 atoms, 64 k-points, spin-polarised): 72 s to 3.0 min each on 16 vCPUs (AMD EPYC), summing to 5.6 min."]}}